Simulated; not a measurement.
{"formula": "Sr1.9Ba1.1V2O8", "space_group": "R-3m", "property": "random alloy", "of": {"alloy": "(Sr1-xBax)3V2O8", "x": 0.367}, "method": {"name": "r²SCAN on a special quasirandom cell of 130 atoms, at 0 K and without the entropy of mixing; the gap is HSE06's without spin–orbit coupling, self-consistent on one k-point, plus what a dense mesh adds in the end members, and with degenerate band edges averaged", "program": "The DFT code, and icet 4.0 for the arrangement"}, "notes": ["A point with no name holds a band edge of an end member, and in the alloy may lie on a valley's slope.", "The distances are means over each shared site's 6 or 10 nearest atoms in the structure that is given, and leave out any bond that the cell has formed since.", "Ba is spread evenly over 2 kinds of site, though real atoms may prefer one.", "The formation energy is relative to bcc Ba, fcc Sr (ferromagnetic in r²SCAN, unlike the real metal; the moments lower that metal by about 8 meV per Sr atom), bcc V and O₂ molecules.", "Coordinates of k are in the reciprocal axes of the conventional cell."], "caution": "Some of these results are doubtful; see the notes after them.", "values": {"band_gap_eV": 5.33, "band_gap_with_spin_orbit_eV": 5.32, "gap_type": "indirect", "valence_top_at": "zone-boundary point k = (0, 0, 1.5)", "conduction_bottom_at": "zone-boundary point k = (0.5, 0, 0.5)", "least_direct_gap_eV": 5.55, "gaps_to_the_conduction_edge_at_other_points_eV": {"near k = (0.38, 0, 1.13)": 5.42, "Γ": 5.62}, "bowing_at_this_x_eV": null, "end_members_gaps_in_this_structure_eV": {"Sr3V2O8": 5.29, "Ba3V2O8": 5.38}, "mixing_energy_meV_per_atom": 8.0, "interaction_parameter_eV_per_shared_site": 0.149, "formation_energy_eV_per_atom": -3.125, "density_g_per_cm3": 4.74, "volume_Å3_per_atom": 14.76, "volume_above_vegards_law_percent": 0.3, "mean_lengths_of_the_given_structures_bonds_Å": {"Sr–O": 2.75, "Ba–O": 2.81}}, "structure": {"cell": {"a": 5.691, "c": 20.528}, "sites": [[{"Sr": 0.633, "Ba": 0.367}, "3a", 0, 0, 0], [{"Sr": 0.633, "Ba": 0.367}, "6c", 0, 0, 0.2033], ["V", "6c", 0, 0, 0.4066], ["O", "6c", 0, 0, 0.3246], ["O", "18h", 0.1632, 0.8368, 0.5656]], "relaxed_in": "r²SCAN", "starting_structure": "one between the relaxed Sr3V2O8 and Ba3V2O8, both begun in the structure of Sr3V2O8, which is a measured one from the Crystallography Open Database"}, "ground_state": {"method": "r²SCAN", "program": "dft", "energy_above_hull_meV_per_atom": 8}, "notes_on_the_results": {"notes": ["The cell didn't keep the structure that is given, since the atoms of one kind of site moved 0.17 Å together, so its values are those of a distorted form.", "The bowing has no value, since the cell left the end members' symmetry. Taken as they stand, the gaps would give 0.00 eV.", "The structure is the supercell's average, in Sr3V2O8's symmetry, and the atoms lie up to 0.36 Å from its sites. A learned potential took the relaxation's first steps, and DFT finished it."], "on_the_method": {"known_error": "In our tests on 35 oxides of early transition metals to which it gave over 4 eV, HSE06's gap was always wider than the measured one, mostly an edge of absorption, by 1.0 eV on average."}}, "run_times": {"this_property": ["r²SCAN single point, 3 runs (13 atoms): from 5 s (245 k-points) to 9 s (80 k-points) on 4 vCPUs, summing to 23 s.", "r²SCAN relaxation (13 atoms, 4×4×4 k-mesh, 7 steps): 12 s on 4 vCPUs (AMD EPYC).", "r²SCAN single point with band energies, 4 runs (13 atoms): from 5 s (4×4×4 k-mesh, bands at 11 k-points) to 6 s (4×4×4 k-mesh, bands at 44 k-points) on 4 vCPUs, summing to 22 s.", "The learned potential PET-OMat, first guess at the structure, which DFT may not use (13 atoms): 11 s on 4 vCPUs (AMD EPYC).", "r²SCAN single point, 3 runs (13 atoms): from 8 s (196 k-points) to 13 s (80 k-points) on 4 vCPUs (AMD EPYC), summing to 30 s.", "r²SCAN relaxation (13 atoms, 50 k-points, 6 steps): 10 s on 4 vCPUs (AMD EPYC).", "r²SCAN relaxation (130 atoms, 2×2×2 k-mesh, 7 steps): 3.0 min on 16 vCPUs (AMD EPYC).", "r²SCAN single point with band energies, 4 runs (13 atoms): from 7 s (10 k-points, bands at 4 k-points) to 11 s (4×4×4 k-mesh, bands at 38 k-points) on 4 vCPUs (AMD EPYC), summing to 39 s.", "r²SCAN single point with band energies (130 atoms, 1 k-point, bands at 8 k-points): 51 s on 16 vCPUs (AMD EPYC).", "The learned potential PET-MAD, relaxations of the shaken end members, with the choice of their supercell (130 atoms): 3.1 min on 4 vCPUs (AMD EPYC).", "HSE06 single point with band energies, 2 runs (13 atoms, bands at 4 k-points): 14 s (36 k-points) and 27 s (10 k-points) on 16 vCPUs (AMD EPYC).", "HSE06 single point with band energies, 2 runs (13 atoms, bands at 4 k-points): 12 s (25 k-points) and 27 s (10 k-points) on 16 vCPUs (AMD EPYC).", "icet and the learned potential PET-MAD, search for a special quasirandom structure, and its relaxation to start DFT from (130 atoms): 4.7 min on 4 vCPUs (AMD EPYC).", "r²SCAN+SOC single point with band energies (13 atoms, 10 k-points, bands at 4 k-points): 10 s on 4 vCPUs (Intel Xeon).", "r²SCAN+SOC single point with band energies (13 atoms, 10 k-points, bands at 4 k-points): 15 s on 4 vCPUs (AMD EPYC).", "HSE06 single point with unfolded bands (130 atoms, 1 k-point, bands at 4 k-points): 2.0 h on 16 vCPUs (AMD EPYC).", "Together these used 33 vCPU-hours.", "Its runs, timed or not, include those on its pure end members."]}}